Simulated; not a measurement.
{"series": "on α-cristobalite SiO₂(101) with 4.9 single silanols per nm²: first AlH₃(NEtMe₂) binds at O–H and loses H as H₂; and in this step HY replaces the grafted group's H with Y, releasing H₂", "what_changes": "the molecule HY", "about": "These values are gathered from the members' own records, and the series may have further members that aren't given here. A pair of members is compared in the methods that have both. The methods disagree on it if two put it in opposite orders, each by more than any stated margin, and it's otherwise too close to tell if one is within that margin. Signs are counted likewise. A percentage is null where the mean size is within the margin. Agreement between methods doesn't show that they're right.", "quantities": [{"quantity": "the barrier from the lowest earlier minimum on the surface to the saddle, in eV", "methods_and_checks": ["Plane-wave PAW DFT on slabs in VASP 6.6.1, with no zero-point terms. A learned potential proposed the structures, r²SCAN+rVV10 converged them, and any other method is a single point on those. This sort of step missed our check against measurements. Against 4 measured apparent activation energies, of silanes with silica's OH and of water with Al–CH₃, with zero-point terms added, r²SCAN+rVV10 was off by 0.27 eV on average (31% of their mean size), and too low in 2. On the same structures the error was 0.26 eV (30%) in HSE06-D3(BJ), 0.28 eV (33%) in rev-vdW-DF2, 0.48 eV (56%) in RPBE. Of 5 differences over 0.3 eV between those cases, r²SCAN+rVV10 had the right sign in 3, and was off by 0.45 eV (55%) on average. One reference was measured in supercritical CO₂, and one is our slope through two measured rates. No barrier of a metal precursor, or on a nitride, was checked. As a rough test of energies, one molecule's ligand exchanges in r²SCAN+rVV10 released this share of a whole cycle's measured heat, which includes the film's condensation: 72% for Al₂O₃. These checks, and any counts of repeated searches, are from calculations in our DFT code, another code. On our DFT code's structures for 81 cases, VASP's barriers and energies differed from that code's by a mean 0.016 eV in r²SCAN+rVV10 (1.4% of their mean size), by 0.009 eV or less in HSE06-D3(BJ) and RPBE (under 1%), and by 0.031 eV in rev-vdW-DF2 (3%). In the 38 quickest of 64 cases that were repeated whole, r²SCAN+rVV10's values differed by a median 0.013 eV (1%). But three of those searches ended with another path or site, and had values up to fourfold, or 1.5 eV, apart. RPBE has no dispersion term, so can put a state that dispersion binds, as it does a large adsorbed molecule, far too high. The methods' agreement is therefore also counted without it."], "members": [{"member": "H₂O", "r²SCAN+rVV10": 0.47, "HSE06-D3(BJ)": 0.65, "rev-vdW-DF2": 0.52, "RPBE": 0.79}, {"member": "NH₃", "note": "Its own record lists a doubt.", "r²SCAN+rVV10": 0.59, "HSE06-D3(BJ)": 0.67, "rev-vdW-DF2": 0.58, "RPBE": 0.75}], "agreement": {"margin": 0.03, "all methods but RPBE": {"on_each_member's_sign": {"agree": 2, "disagree": 0}, "on_each_pair's_order": {"agree": 0, "disagree": 0, "too_close_to_tell": 1}}, "all methods": {"on_each_member's_sign": {"agree": 2, "disagree": 0}, "on_each_pair's_order": {"agree": 0, "disagree": 1}}, "HSE06-D3(BJ) against r²SCAN+rVV10": {"on_each_member's_sign": {"agree": 2, "disagree": 0}, "on_each_pair's_order": {"agree": 0, "disagree": 0, "too_close_to_tell": 1}, "mean_difference": 0.13, "mean_absolute_difference_as_percent_of_the_mean_size": 24.5, "mean_absolute_difference_in_changes_between_members_as_percent_of_their_mean_size": 83.3}, "rev-vdW-DF2 against r²SCAN+rVV10": {"on_each_member's_sign": {"agree": 2, "disagree": 0}, "on_each_pair's_order": {"agree": 1, "disagree": 0}, "mean_difference": 0.02, "mean_absolute_difference_as_percent_of_the_mean_size": 5.7, "mean_absolute_difference_in_changes_between_members_as_percent_of_their_mean_size": 50.0}, "RPBE against r²SCAN+rVV10": {"on_each_member's_sign": {"agree": 2, "disagree": 0}, "on_each_pair's_order": {"agree": 0, "disagree": 1}, "mean_difference": 0.24, "mean_absolute_difference_as_percent_of_the_mean_size": 45.3, "mean_absolute_difference_in_changes_between_members_as_percent_of_their_mean_size": 133.3}}}, {"quantity": "the largest rise on the whole way from the reactants to the products, any desorption included, in eV", "methods_and_checks": ["Plane-wave PAW DFT on slabs in VASP 6.6.1, with no zero-point terms. A learned potential proposed the structures, r²SCAN+rVV10 converged them, and any other method is a single point on those. This sort of step missed our check against measurements. Against 4 measured apparent activation energies, of silanes with silica's OH and of water with Al–CH₃, with zero-point terms added, r²SCAN+rVV10 was off by 0.27 eV on average (31% of their mean size), and too low in 2. On the same structures the error was 0.26 eV (30%) in HSE06-D3(BJ), 0.28 eV (33%) in rev-vdW-DF2, 0.48 eV (56%) in RPBE. Of 5 differences over 0.3 eV between those cases, r²SCAN+rVV10 had the right sign in 3, and was off by 0.45 eV (55%) on average. One reference was measured in supercritical CO₂, and one is our slope through two measured rates. No barrier of a metal precursor, or on a nitride, was checked. As a rough test of energies, one molecule's ligand exchanges in r²SCAN+rVV10 released this share of a whole cycle's measured heat, which includes the film's condensation: 72% for Al₂O₃. These checks, and any counts of repeated searches, are from calculations in our DFT code, another code. On our DFT code's structures for 81 cases, VASP's barriers and energies differed from that code's by a mean 0.016 eV in r²SCAN+rVV10 (1.4% of their mean size), by 0.009 eV or less in HSE06-D3(BJ) and RPBE (under 1%), and by 0.031 eV in rev-vdW-DF2 (3%). In the 38 quickest of 64 cases that were repeated whole, r²SCAN+rVV10's values differed by a median 0.013 eV (1%). But three of those searches ended with another path or site, and had values up to fourfold, or 1.5 eV, apart. RPBE has no dispersion term, so can put a state that dispersion binds, as it does a large adsorbed molecule, far too high. The methods' agreement is therefore also counted without it."], "members": [{"member": "H₂O", "r²SCAN+rVV10": 0.47, "HSE06-D3(BJ)": 0.65, "rev-vdW-DF2": 0.52, "RPBE": 0.79}, {"member": "NH₃", "note": "Its own record lists a doubt.", "r²SCAN+rVV10": 0.59, "HSE06-D3(BJ)": 0.67, "rev-vdW-DF2": 0.58, "RPBE": 0.75}], "agreement": {"margin": 0.03, "all methods but RPBE": {"on_each_member's_sign": {"agree": 2, "disagree": 0}, "on_each_pair's_order": {"agree": 0, "disagree": 0, "too_close_to_tell": 1}}, "all methods": {"on_each_member's_sign": {"agree": 2, "disagree": 0}, "on_each_pair's_order": {"agree": 0, "disagree": 1}}, "HSE06-D3(BJ) against r²SCAN+rVV10": {"on_each_member's_sign": {"agree": 2, "disagree": 0}, "on_each_pair's_order": {"agree": 0, "disagree": 0, "too_close_to_tell": 1}, "mean_difference": 0.13, "mean_absolute_difference_as_percent_of_the_mean_size": 24.5, "mean_absolute_difference_in_changes_between_members_as_percent_of_their_mean_size": 83.3}, "rev-vdW-DF2 against r²SCAN+rVV10": {"on_each_member's_sign": {"agree": 2, "disagree": 0}, "on_each_pair's_order": {"agree": 1, "disagree": 0}, "mean_difference": 0.02, "mean_absolute_difference_as_percent_of_the_mean_size": 5.7, "mean_absolute_difference_in_changes_between_members_as_percent_of_their_mean_size": 50.0}, "RPBE against r²SCAN+rVV10": {"on_each_member's_sign": {"agree": 2, "disagree": 0}, "on_each_pair's_order": {"agree": 0, "disagree": 1}, "mean_difference": 0.24, "mean_absolute_difference_as_percent_of_the_mean_size": 45.3, "mean_absolute_difference_in_changes_between_members_as_percent_of_their_mean_size": 133.3}}}, {"quantity": "the saddle's energy from the gas, in eV", "methods_and_checks": ["Plane-wave PAW DFT on slabs in VASP 6.6.1, with no zero-point terms. A learned potential proposed the structures, r²SCAN+rVV10 converged them, and any other method is a single point on those. This sort of step missed our check against measurements. Against 4 measured apparent activation energies, of silanes with silica's OH and of water with Al–CH₃, with zero-point terms added, r²SCAN+rVV10 was off by 0.27 eV on average (31% of their mean size), and too low in 2. On the same structures the error was 0.26 eV (30%) in HSE06-D3(BJ), 0.28 eV (33%) in rev-vdW-DF2, 0.48 eV (56%) in RPBE. Of 5 differences over 0.3 eV between those cases, r²SCAN+rVV10 had the right sign in 3, and was off by 0.45 eV (55%) on average. One reference was measured in supercritical CO₂, and one is our slope through two measured rates. No barrier of a metal precursor, or on a nitride, was checked. As a rough test of energies, one molecule's ligand exchanges in r²SCAN+rVV10 released this share of a whole cycle's measured heat, which includes the film's condensation: 72% for Al₂O₃. These checks, and any counts of repeated searches, are from calculations in our DFT code, another code. On our DFT code's structures for 81 cases, VASP's barriers and energies differed from that code's by a mean 0.016 eV in r²SCAN+rVV10 (1.4% of their mean size), by 0.009 eV or less in HSE06-D3(BJ) and RPBE (under 1%), and by 0.031 eV in rev-vdW-DF2 (3%). In the 38 quickest of 64 cases that were repeated whole, r²SCAN+rVV10's values differed by a median 0.013 eV (1%). But three of those searches ended with another path or site, and had values up to fourfold, or 1.5 eV, apart. RPBE has no dispersion term, so can put a state that dispersion binds, as it does a large adsorbed molecule, far too high. The methods' agreement is therefore also counted without it."], "members": [{"member": "H₂O", "r²SCAN+rVV10": -0.3, "HSE06-D3(BJ)": -0.09, "rev-vdW-DF2": -0.19, "RPBE": 0.4}, {"member": "NH₃", "note": "Its own record lists a doubt.", "r²SCAN+rVV10": -0.18, "HSE06-D3(BJ)": -0.02, "rev-vdW-DF2": -0.14, "RPBE": 0.5}], "agreement": {"margin": 0.03, "all methods but RPBE": {"on_each_member's_sign": {"agree": 1, "disagree": 0, "too_close_to_tell": 1}, "on_each_pair's_order": {"agree": 1, "disagree": 0}}, "all methods": {"on_each_member's_sign": {"agree": 0, "disagree": 2}, "on_each_pair's_order": {"agree": 1, "disagree": 0}}, "HSE06-D3(BJ) against r²SCAN+rVV10": {"on_each_member's_sign": {"agree": 1, "disagree": 0, "too_close_to_tell": 1}, "on_each_pair's_order": {"agree": 1, "disagree": 0}, "mean_difference": 0.185, "mean_absolute_difference_as_percent_of_the_mean_size": 77.1, "mean_absolute_difference_in_changes_between_members_as_percent_of_their_mean_size": 41.7}, "rev-vdW-DF2 against r²SCAN+rVV10": {"on_each_member's_sign": {"agree": 2, "disagree": 0}, "on_each_pair's_order": {"agree": 1, "disagree": 0}, "mean_difference": 0.075, "mean_absolute_difference_as_percent_of_the_mean_size": 31.2, "mean_absolute_difference_in_changes_between_members_as_percent_of_their_mean_size": 58.3}, "RPBE against r²SCAN+rVV10": {"on_each_member's_sign": {"agree": 0, "disagree": 2}, "on_each_pair's_order": {"agree": 1, "disagree": 0}, "mean_difference": 0.69, "mean_absolute_difference_as_percent_of_the_mean_size": 287.5, "mean_absolute_difference_in_changes_between_members_as_percent_of_their_mean_size": 16.7}}}, {"quantity": "the adsorption energy, in eV", "methods_and_checks": ["Plane-wave PAW DFT on slabs in VASP 6.6.1, with no zero-point terms. A learned potential proposed the structures, r²SCAN+rVV10 converged them, and any other method is a single point on those. This sort of step missed our check against measurements. Against 4 measured apparent activation energies, of silanes with silica's OH and of water with Al–CH₃, with zero-point terms added, r²SCAN+rVV10 was off by 0.27 eV on average (31% of their mean size), and too low in 2. On the same structures the error was 0.26 eV (30%) in HSE06-D3(BJ), 0.28 eV (33%) in rev-vdW-DF2, 0.48 eV (56%) in RPBE. Of 5 differences over 0.3 eV between those cases, r²SCAN+rVV10 had the right sign in 3, and was off by 0.45 eV (55%) on average. One reference was measured in supercritical CO₂, and one is our slope through two measured rates. No barrier of a metal precursor, or on a nitride, was checked. As a rough test of energies, one molecule's ligand exchanges in r²SCAN+rVV10 released this share of a whole cycle's measured heat, which includes the film's condensation: 72% for Al₂O₃. These checks, and any counts of repeated searches, are from calculations in our DFT code, another code. On our DFT code's structures for 81 cases, VASP's barriers and energies differed from that code's by a mean 0.016 eV in r²SCAN+rVV10 (1.4% of their mean size), by 0.009 eV or less in HSE06-D3(BJ) and RPBE (under 1%), and by 0.031 eV in rev-vdW-DF2 (3%). In the 38 quickest of 64 cases that were repeated whole, r²SCAN+rVV10's values differed by a median 0.013 eV (1%). But three of those searches ended with another path or site, and had values up to fourfold, or 1.5 eV, apart. RPBE has no dispersion term, so can put a state that dispersion binds, as it does a large adsorbed molecule, far too high. The methods' agreement is therefore also counted without it."], "members": [{"member": "H₂O", "r²SCAN+rVV10": -0.76, "HSE06-D3(BJ)": -0.74, "rev-vdW-DF2": -0.71, "RPBE": -0.39}, {"member": "NH₃", "note": "Its own record lists a doubt.", "r²SCAN+rVV10": -0.77, "HSE06-D3(BJ)": -0.69, "rev-vdW-DF2": -0.72, "RPBE": -0.24}], "agreement": {"margin": 0.03, "all methods but RPBE": {"on_each_member's_sign": {"agree": 2, "disagree": 0}, "on_each_pair's_order": {"agree": 0, "disagree": 0, "too_close_to_tell": 1}}, "all methods": {"on_each_member's_sign": {"agree": 2, "disagree": 0}, "on_each_pair's_order": {"agree": 0, "disagree": 0, "too_close_to_tell": 1}}, "HSE06-D3(BJ) against r²SCAN+rVV10": {"on_each_member's_sign": {"agree": 2, "disagree": 0}, "on_each_pair's_order": {"agree": 0, "disagree": 0, "too_close_to_tell": 1}, "mean_difference": 0.05, "mean_absolute_difference_as_percent_of_the_mean_size": 6.5, "mean_absolute_difference_in_changes_between_members_as_percent_of_their_mean_size": null}, "rev-vdW-DF2 against r²SCAN+rVV10": {"on_each_member's_sign": {"agree": 2, "disagree": 0}, "on_each_pair's_order": {"agree": 0, "disagree": 0, "too_close_to_tell": 1}, "mean_difference": 0.05, "mean_absolute_difference_as_percent_of_the_mean_size": 6.5, "mean_absolute_difference_in_changes_between_members_as_percent_of_their_mean_size": null}, "RPBE against r²SCAN+rVV10": {"on_each_member's_sign": {"agree": 2, "disagree": 0}, "on_each_pair's_order": {"agree": 0, "disagree": 0, "too_close_to_tell": 1}, "mean_difference": 0.45, "mean_absolute_difference_as_percent_of_the_mean_size": 58.8, "mean_absolute_difference_in_changes_between_members_as_percent_of_their_mean_size": null}}}, {"quantity": "the reaction energy, in eV", "methods_and_checks": ["Plane-wave PAW DFT on slabs in VASP 6.6.1, with no zero-point terms. A learned potential proposed the structures, r²SCAN+rVV10 converged them, and any other method is a single point on those. This sort of step missed our check against measurements. Against 4 measured apparent activation energies, of silanes with silica's OH and of water with Al–CH₃, with zero-point terms added, r²SCAN+rVV10 was off by 0.27 eV on average (31% of their mean size), and too low in 2. On the same structures the error was 0.26 eV (30%) in HSE06-D3(BJ), 0.28 eV (33%) in rev-vdW-DF2, 0.48 eV (56%) in RPBE. Of 5 differences over 0.3 eV between those cases, r²SCAN+rVV10 had the right sign in 3, and was off by 0.45 eV (55%) on average. One reference was measured in supercritical CO₂, and one is our slope through two measured rates. No barrier of a metal precursor, or on a nitride, was checked. As a rough test of energies, one molecule's ligand exchanges in r²SCAN+rVV10 released this share of a whole cycle's measured heat, which includes the film's condensation: 72% for Al₂O₃. These checks, and any counts of repeated searches, are from calculations in our DFT code, another code. On our DFT code's structures for 81 cases, VASP's barriers and energies differed from that code's by a mean 0.016 eV in r²SCAN+rVV10 (1.4% of their mean size), by 0.009 eV or less in HSE06-D3(BJ) and RPBE (under 1%), and by 0.031 eV in rev-vdW-DF2 (3%). In the 38 quickest of 64 cases that were repeated whole, r²SCAN+rVV10's values differed by a median 0.013 eV (1%). But three of those searches ended with another path or site, and had values up to fourfold, or 1.5 eV, apart. RPBE has no dispersion term, so can put a state that dispersion binds, as it does a large adsorbed molecule, far too high. The methods' agreement is therefore also counted without it."], "members": [{"member": "H₂O", "r²SCAN+rVV10": -1.64, "HSE06-D3(BJ)": -1.42, "rev-vdW-DF2": -1.53, "RPBE": -1.23}, {"member": "NH₃", "note": "Its own record lists a doubt.", "r²SCAN+rVV10": -0.98, "HSE06-D3(BJ)": -0.86, "rev-vdW-DF2": -0.93, "RPBE": -0.62}], "agreement": {"margin": 0.03, "all methods but RPBE": {"on_each_member's_sign": {"agree": 2, "disagree": 0}, "on_each_pair's_order": {"agree": 1, "disagree": 0}}, "all methods": {"on_each_member's_sign": {"agree": 2, "disagree": 0}, "on_each_pair's_order": {"agree": 1, "disagree": 0}}, "HSE06-D3(BJ) against r²SCAN+rVV10": {"on_each_member's_sign": {"agree": 2, "disagree": 0}, "on_each_pair's_order": {"agree": 1, "disagree": 0}, "mean_difference": 0.17, "mean_absolute_difference_as_percent_of_the_mean_size": 13.0, "mean_absolute_difference_in_changes_between_members_as_percent_of_their_mean_size": 15.2}, "rev-vdW-DF2 against r²SCAN+rVV10": {"on_each_member's_sign": {"agree": 2, "disagree": 0}, "on_each_pair's_order": {"agree": 1, "disagree": 0}, "mean_difference": 0.08, "mean_absolute_difference_as_percent_of_the_mean_size": 6.1, "mean_absolute_difference_in_changes_between_members_as_percent_of_their_mean_size": 9.1}, "RPBE against r²SCAN+rVV10": {"on_each_member's_sign": {"agree": 2, "disagree": 0}, "on_each_pair's_order": {"agree": 1, "disagree": 0}, "mean_difference": 0.385, "mean_absolute_difference_as_percent_of_the_mean_size": 29.4, "mean_absolute_difference_in_changes_between_members_as_percent_of_their_mean_size": 7.6}}}]}